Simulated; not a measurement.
{"material": "Au₅Sn on Ge(001)", "family": "metallic compounds on silicon and germanium", "design": {"semiconductor": "Ge", "face": "(001)", "contact": "Au5Sn"}, "name": "Au₅Sn on Ge(001)", "semiconductor": "Ge", "semiconductor_face": "(001)", "contact": "Au5Sn", "contact_structure": "relaxed from COD 1510571", "contact_space_group": "R32", "spin": "none, so any magnetic order is left out", "terminating_element": null, "segregated_element": null, "method": "Periodic cells of alternating semiconductor and contact, each with two interfaces and its own orientation of the contact, which takes the strain. The learned potential PET-MAD chose each cell's endings and arrangement. Our DFT code then relaxed all but the semiconductor's middle in r²SCAN (PAW, 480 eV). A barrier joins r²SCAN's Fermi level to the bulk's HSE06 band edges through the electrostatic potential in that middle, with spin–orbit coupling in the valence edge. It and the interface energy are means of the cell's two interfaces. The interface energy is against the bulk semiconductor and the strained contact, whose strain energy is the learned potential's, at the chemical potentials given, which are in the middle of any range that is left free, and against the pure element for any added atoms. That with no reservoir has each cell at the potentials that favour it least, of those that the two crystals allow. A relaxation has settled once its forces are under 0.12 eV/Å and the next step promises under 0.03 eV, or once they are under 0.35 eV/Å and two steps have gained under 0.03 eV.", "check_against_measurements": {"summary": "This method failed its comparison with measurements on such contacts. Against published barriers of 12 compound contacts on Si and Ge, half of them sputtered nitrides and most with one reading, it was 0.30 eV off (root mean square). The difference between two contacts was 0.36 eV off, which is worse than the 0.26 eV of predicting none, and had the right sign in only 7 of 18 pairs that differ by 0.2 eV or more. Three of the nitrides, including the worst miss, had an amorphous layer at the interface, which the calculation lacks, but it fails without them too. SiGe and interface energies are unchecked. So these values are this method's, and aren't known to be a real contact's.", "properties": {}}, "known_limit": "In the comparison with measurements, six of the seven contacts on Ge whose electron barriers were calculated under 0.35 eV measure 0.49 to 0.60 eV. So a low calculated electron barrier on Ge, or a high one for holes, is probably not a real contact's.", "notes": ["with one cell, the barrier is that of the arrangement found, and another search could give a different one", "every interface is clean and at 0 K; the search lets the outer 3 to 4 Å of each crystal mix, which for a reactive metal can take up most or all of the contact, as that may be only 11 Å thick", "the search is short and can miss the lowest arrangement, and the barriers have no image lowering or band bending", "the k-mesh is shifted to leave out the zone's centre, so states at a band's very edge aren't sampled; a negative barrier means that the Fermi level lies in the band, and its size is rough", "VASP supplied the band edges' small steps from the k-mesh to the true extrema, and the spin–orbit shift"], "caution": "Some of these results are doubtful; see the notes after them.", "electron_barrier_eV": 0.64, "hole_barrier_eV": 0.02, "hse06_band_gap_eV": 0.65, "interface_energy_J_per_m2": 0.35, "interface_energy_with_no_reservoir_J_per_m2": 0.38, "values_are": "means over the cells", "cells_without_a_result": 0, "barrier_standard_error_eV": 0.14, "barrier_standard_error_is": "from the 0.14 eV by which such a contact's cells usually scatter", "chemical_potentials_against_the_elements_eV": {"Ge": 0.0, "Au": -0.02, "Sn": -0.09}, "cells": [{"contact_face": "(11-23)", "contact_strains_percent": [2.8, -3.4], "area_angstrom2": 48.3, "formula": "Au29Ge45Sn8", "electron_barrier_eV": 0.64, "hole_barrier_eV": 0.02, "interface_energy_J_per_m2": 0.35, "k_mesh": [6, 4, 1], "largest_force_eV_per_angstrom": 0.042, "relaxation_settled": true, "thickest_mixed_layer_angstrom": 0.0, "contact_atoms": 37, "contact_atoms_over_3.6_angstrom_from_the_semiconductors": 26, "structure_from_the_learned_potential": {"lattice_angstrom": [[4.013, 4.013, 0.0], [-8.027, 4.013, 0.0], [-0.251, 0.013, 37.392]], "species": ["Sn", "Au", "Au", "Au", "Au", "Au", "Au", "Sn", "Sn", "Au", "Au", "Au", "Ge", "Ge", "Ge", "Ge", "Ge", "Ge", "Ge", "Ge", "Ge", "Ge", "Ge", "Ge", "Ge", "Ge", "Ge", "Ge", "Ge", "Ge", "Ge", "Ge", "Ge", "Ge", "Ge", "Ge", "Ge", "Ge", "Ge", "Ge", "Ge", "Ge", "Ge", "Ge", "Ge", "Ge", "Ge", "Ge", "Ge", "Ge", "Ge", "Ge", "Ge", "Ge", "Ge", "Ge", "Ge", "Au", "Au", "Au", "Sn", "Sn", "Au", "Au", "Au", "Au", "Au", "Au", "Au", "Sn", "Au", "Sn", "Au", "Au", "Au", "Au", "Au", "Sn", "Au", "Au", "Au", "Au"], "cartesian_positions_angstrom": [[-6.189, 5.393, -15.333], [-4.763, 2.25, -15.132], [0.625, 3.757, -14.901], [-1.773, 2.159, -14.983], [-3.443, 4.908, -15.049], [-7.021, 3.361, -13.707], [-1.571, 4.186, -13.095], [2.447, 4.413, -12.83], [-4.427, 3.84, -12.657], [-0.029, 2.57, -11.444], [-4.192, 6.342, -11.466], [0.107, 5.464, -11.347], [-2.082, 5.99, -10.117], [1.896, 2.021, -9.957], [-1.959, 2.008, -9.92], [-6.03, 3.966, -8.598], [-2.029, 4.066, -8.553], [2.062, 4.001, -8.497], [-4.037, 4.014, -7.133], [-0.0, 4.038, -7.13], [-3.967, 8.015, -7.09], [-4.012, 6.009, -5.678], [0.006, 2.021, -5.691], [-0.003, 6.03, -5.686], [-2.007, 2.007, -4.257], [-2.007, 6.02, -4.257], [-6.02, 6.02, -4.257], [-2.007, 4.013, -2.838], [-6.02, 4.013, -2.838], [2.007, 4.013, -2.838], [0.0, 0.0, -1.419], [0.0, 4.013, -1.419], [-4.013, 4.013, -1.419], [0.0, 2.007, 0.0], [0.0, 6.02, 0.0], [-4.013, 6.02, 0.0], [-2.007, 6.02, 1.419], [2.007, 2.007, 1.419], [-2.007, 2.007, 1.419], [-6.02, 4.013, 2.838], [2.007, 4.013, 2.838], [-2.007, 4.013, 2.838], [0.0, 4.013, 4.257], [-4.013, 4.013, 4.257], [-8.027, 4.013, 4.257], [-0.01, 6.021, 5.687], [-4.021, 6.019, 5.682], [0.005, 2.006, 5.684], [-2.006, 1.988, 7.105], [-6.018, 6.004, 7.127], [-2.025, 6.037, 7.118], [-2.018, 4.006, 8.501], [2.036, 3.999, 8.543], [-6.054, 4.014, 8.583], [-0.007, 4.07, 9.91], [-4.003, 3.985, 9.949], [-0.026, 0.078, 10.063], [-3.923, 6.004, 11.415], [0.081, 6.005, 11.431], [-0.239, 2.127, 11.464], [-6.091, 2.903, 13.254], [2.012, 2.83, 13.17], [-3.452, 3.909, 13.332], [-0.632, 4.15, 13.4], [-1.879, 1.529, 13.616], [-4.056, 7.813, 15.055], [-5.325, 4.972, 15.216], [-2.443, 5.286, 15.535], [0.221, 2.513, 15.497], [0.278, 5.792, 15.719], [-1.576, 1.02, 17.324], [-4.358, 6.421, 17.563], [-2.968, 3.621, 17.74], [-1.603, 6.365, 18.082], [-6.794, 4.999, 17.718], [-0.142, 3.766, 17.942], [-4.838, 4.555, 19.786], [-3.366, 1.781, 19.921], [2.007, 3.267, 19.835], [-0.406, 1.634, 20.001], [-1.78, 4.262, 20.335], [-3.244, 7.058, 20.492]]}, "structure_relaxed_in_r2scan": {"lattice_angstrom": [[4.013, 4.013, 0.0], [-8.027, 4.013, 0.0], [-0.354, 0.057, 37.309]], "species": ["Sn", "Au", "Au", "Au", "Au", "Au", "Au", "Sn", "Sn", "Au", "Au", "Au", "Ge", "Ge", "Ge", "Ge", "Ge", "Ge", "Ge", "Ge", "Ge", "Ge", "Ge", "Ge", "Ge", "Ge", "Ge", "Ge", "Ge", "Ge", "Ge", "Ge", "Ge", "Ge", "Ge", "Ge", "Ge", "Ge", "Ge", "Ge", "Ge", "Ge", "Ge", "Ge", "Ge", "Ge", "Ge", "Ge", "Ge", "Ge", "Ge", "Ge", "Ge", "Ge", "Ge", "Ge", "Ge", "Au", "Au", "Au", "Sn", "Sn", "Au", "Au", "Au", "Au", "Au", "Au", "Au", "Sn", "Au", "Sn", "Au", "Au", "Au", "Au", "Au", "Sn", "Au", "Au", "Au", "Au"], "cartesian_positions_angstrom": [[-6.182, 5.428, -15.306], [-4.732, 2.262, -15.079], [0.593, 3.759, -14.759], [-1.784, 2.158, -14.932], [-3.458, 4.97, -15.028], [-7.02, 3.424, -13.635], [-1.62, 4.232, -13.056], [2.434, 4.402, -12.772], [-4.406, 3.815, -12.646], [-0.038, 2.569, -11.44], [-4.194, 6.316, -11.443], [0.106, 5.45, -11.295], [-2.077, 5.978, -10.093], [1.886, 2.008, -9.945], [-1.944, 2.002, -9.902], [-6.033, 3.954, -8.592], [-2.026, 4.057, -8.539], [2.046, 3.987, -8.491], [-4.036, 4.007, -7.124], [-0.002, 4.03, -7.111], [-3.978, 8.007, -7.085], [-4.013, 6.001, -5.677], [0.003, 2.01, -5.691], [-0.006, 6.026, -5.682], [-2.007, 2.007, -4.257], [-2.007, 6.02, -4.257], [-6.02, 6.02, -4.257], [-2.007, 4.013, -2.838], [-6.02, 4.013, -2.838], [2.007, 4.013, -2.838], [0.0, 0.0, -1.419], [0.0, 4.013, -1.419], [-4.013, 4.013, -1.419], [0.0, 2.007, 0.0], [0.0, 6.02, 0.0], [-4.013, 6.02, 0.0], [-2.007, 6.02, 1.419], [2.007, 2.007, 1.419], [-2.007, 2.007, 1.419], [-6.02, 4.013, 2.838], [2.007, 4.013, 2.838], [-2.007, 4.013, 2.838], [0.0, 4.013, 4.257], [-4.013, 4.013, 4.257], [-8.027, 4.013, 4.257], [-0.002, 6.021, 5.685], [-4.02, 6.016, 5.677], [0.014, 2.004, 5.68], [-1.995, 1.984, 7.093], [-6.012, 6.005, 7.121], [-2.016, 6.032, 7.103], [-2.005, 4.004, 8.49], [2.048, 3.999, 8.539], [-6.055, 4.004, 8.572], [0.005, 4.082, 9.891], [-3.992, 3.995, 9.909], [-0.017, 0.078, 10.053], [-3.958, 5.991, 11.398], [0.153, 6.019, 11.384], [-0.181, 2.126, 11.449], [-6.07, 2.865, 13.247], [2.007, 2.82, 13.23], [-3.456, 3.922, 13.297], [-0.59, 4.158, 13.356], [-1.898, 1.565, 13.597], [-4.058, 7.839, 15.017], [-5.328, 4.915, 15.193], [-2.422, 5.265, 15.497], [0.142, 2.521, 15.504], [0.293, 5.731, 15.741], [-1.559, 0.956, 17.36], [-4.341, 6.377, 17.468], [-2.951, 3.614, 17.699], [-1.624, 6.396, 18.057], [-6.806, 5.056, 17.69], [-0.138, 3.79, 17.952], [-4.859, 4.595, 19.719], [-3.398, 1.804, 19.886], [2.012, 3.276, 19.83], [-0.466, 1.686, 19.989], [-1.826, 4.308, 20.334], [-3.236, 7.124, 20.446]]}}], "notes_on_the_results": {"notes": ["at hole barriers under 0.02 eV the Fermi level is inside r²SCAN's own valence band, whose holes may hold the barrier up"]}, "run_times": ["structure search with the learned potential PET-MAD (82 atoms): 247 s on 16 vCPUs (Intel Xeon).", "r²SCAN relaxation in our DFT code (82 atoms): 146 s on 16 vCPUs (Intel Xeon).", "r²SCAN single point in our DFT code (82 atoms): 330 s on 16 vCPUs (AMD EPYC)."]}